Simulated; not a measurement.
{"material": "HfO2, as a (111) film at -3% biaxial strain", "series": ["Fluorite oxides, in a cell of 32 formula units, as a (111) film at -3% strain: the host changes", "HfO2, in a cell of 32 formula units, as a film at -3% strain: the film's plane changes", "HfO2, in a cell of 32 formula units, as a (111) film: the strain changes"], "method": "Plane-wave PAW DFT in our DFT code, with static nuclei, in a neutral periodic cell of 32 formula units, Hf32O64. Structures were searched with the learned potential PET-MAD, which also proposed the steps, and relaxed on r²SCAN+rVV10's forces at the k-point (¼, ¼, ¼). Values in r²SCAN, PBEsol and LDA are each relaxed again in that functional, on its own lattice, and HSE06's are single points on the r²SCAN+rVV10 structures. Energies, gaps and charges are taken on four k-points that include Γ, after a search for lower electronic states, which also tries spin in the main method, and in the others if the gap is narrow. A gap is between the last filled and the first empty level there, a defect's included. The smooth cutoff is centred at 570 eV, or 510 eV in HSE06. The film is a bulk cell with no surfaces, whose plane is held at this strain from the same composition's stress-free polar phase (positive is tensile). It can stretch and shear out of that plane. The polar phase's long axis is a, its polar and spacer layers alternate along b, and its polar axis is c. Space groups are those of the pure oxides. The starting state was tested for a plateau by relaxing its atoms further, towards 0.001 eV/Å, and then its cell if they moved, and any fall of over 0.5 meV per formula unit was kept. The reversed states and any minimum on a route weren't tested so. VASP 6.6.1 repeated the r²SCAN+rVV10 points at (¼, ¼, ¼) and 600 eV. Coordinations are Hoppe's effective ones, with their weighted bond lengths. Uniform reversal is a climbing elastic band on which the rows of anions along c are held in step, as is the ions' net shift along a and b. The atoms are otherwise free. A barrier is its top over the starting state. That top wasn't tested for a second unstable direction, so a lower way may lie beside it. The polarisation is half the charge that a reversal moves along c, by Berry phases. Those phases, and the images' and the reversed state's energies, are at (¼, ¼, ¼). The steepest slope is the field along c at which the band's own path would run downhill throughout. Nothing is relaxed in a field, so it only estimates the intrinsic coercive field. Real films switch by nuclei and moving walls, at lower fields. The free path holds no atoms, and its barrier depends on the cell's size. It was searched with PET-MAD, on which its way between the saddles rests. The other methods have only the saddle that is highest in the main one.", "known_errors": ["The checks against measurements give mean differences, for r²SCAN+rVV10 unless another method is named. Our marks were set beforehand. A value's is in brackets, and changes between compositions or stresses have to be within 50% of their size, with 80% going the right way.", "The polarisation by the tetragonal route, against spontaneous ones inferred from Y-doped HfO2 films: 12% off on 3 values (mark 20%). This met our marks.", "That polarisation, against √3 times the remanent one of (111) HfO2 films with Ce, Y or Zr: 2.1 times as large on 5 values (mark 20%); the changes are 46% off; 2 of 2 go the right way. This missed our marks. A remanent value counts only the part of a film that is polar and switches.", "The steepest slope of a uniform reversal's energy against its polarisation, on the route where it's least, against the coercive fields along c of (111) HfO2 films with Ce, Y or Zr: 7.7 times as large on 5 values (mark 50%). This missed our marks. Films switch by nuclei and moving walls.", "Barriers have no measured values. Other dopants weren't checked, nor the effects of vacancies or strain.", "VASP's r²SCAN+rVV10 differs by 4% on 22 barriers (of 74 meV per formula unit on average).", "In undoped crystals, on 24 barriers (of 106 meV per formula unit on average), the differences from the RPA are 5% for r²SCAN+rVV10, 7% for r²SCAN, 5% for PBEsol, 9% for LDA and 12% for HSE06.", "The free path is searched twice, the second time harder, and the lower sound one is kept. ", "Our DFT code warns that the Berry phases' mesh is coarse, but 2×2×4 k-points changed 15 polarisations by 0.3% at most.", "Another quasi-random arrangement of the dopants changed 48 uniform barriers by 11% on average, and 37 meV per formula unit at most."], "doubts": ["Some of these results are doubtful; see the notes after them."], "starting_state": {"r²SCAN+rVV10": {"a_b_c_A": [5.16, 4.965, 4.995], "angles_deg": [87.7, 87.9, 87.9], "volume_per_cation_site_A3": 31.93, "by_element": {"Hf": {"coordination": 6.8, "bond_A": 2.109, "bader_charge_e": 2.72}, "O": {"coordination": 3.4, "bond_A": 2.107, "bader_charge_e": -1.36}}, "mean_anion_shifts_from_fluorite_A": {"tetragonal_along_a": 0.346, "polar_along_c": 0.304, "antipolar_along_c": 0.301}, "mean_stress_in_the_plane_GPa": -14.4}, "gap_eV": {"r²SCAN+rVV10": 4.94, "HSE06": 6.1}}, "uniform_reversal": {"by the tetragonal structure": {"motion": "The threefold oxygens go back through their fluorite sites, and the same layers end polar.", "barrier_meV_per_formula_unit": {"r²SCAN+rVV10": 49.3, "LDA": 49.8, "HSE06": 28.6, "r²SCAN+rVV10 in VASP": 55.6}, "HSE06_along_the_band": {"about": "The r²SCAN+rVV10 top is image 9, where the start is 0. HSE06 was run on each inner image whose r²SCAN+rVV10 energy over the start is positive and exceeds 80% of HSE06's at that top, and its highest counts as its top. Its own path wasn't relaxed.", "energy_by_image_meV_per_formula_unit": {"2": 20.3, "3": 28.6, "4": 14.7, "8": 15.0, "9": 28.6, "10": 20.0}}, "polarisation_uC_per_cm2": {"r²SCAN+rVV10": 60.0, "r²SCAN": 57.7, "PBEsol": 60.0, "LDA": 62.5}, "steepest_slope_as_a_field_there_and_back_MV_per_cm": {"r²SCAN+rVV10": [12.4, 12.5], "r²SCAN": [14.7, 14.7], "PBEsol": [13.9, 13.9], "LDA": [13.0, 12.9]}, "reversed_state's_energy_meV_per_formula_unit": {"r²SCAN+rVV10": 0.0, "r²SCAN": 0.0, "PBEsol": 0.0, "LDA": 0.0}, "r²SCAN+rVV10": {"tetragonal_minimum": "a distorted one, in which only 0% of the Hf and Zr that could have eight bonds keep them", "polarisation_normal_to_the_film_uC_per_cm2": 36.2, "anions'_mean_travel_against_the_cations_A": 0.61, "effective_charge_of_an_anion_over_that_travel_e": -1.96, "images": {"charge_switched_uC_per_cm2": [0.0, 8.6, 18.5, 31.8, 43.5, 54.8, 59.9, 65.2, 76.5, 87.8, 101.5, 111.2, 119.9], "energy_meV_per_formula_unit": [0.0, 11.2, 35.0, 49.6, 39.3, 16.4, 6.7, 17.0, 39.7, 49.6, 34.6, 11.1, 0.0], "largest_force_left_eV_per_A": 0.05}}, "top": {"r²SCAN+rVV10": {"a_b_c_A": [5.23, 5.007, 5.051], "angles_deg": [86.7, 86.5, 86.7], "volume_per_cation_site_A3": 32.91, "by_element": {"Hf": {"coordination": 6.2, "bond_A": 2.099, "bader_charge_e": 2.73}, "O": {"coordination": 3.1, "bond_A": 2.1, "bader_charge_e": -1.36}}, "mean_anion_shifts_from_fluorite_A": {"tetragonal_along_a": 0.326, "polar_along_c": -0.14, "antipolar_along_c": -0.133}, "mean_stress_in_the_plane_GPa": -8.8}, "gap_eV": {"r²SCAN+rVV10": 5.2, "HSE06": 6.37}}}, "with the layers changing roles": {"motion": "The spacer layers turn polar as the polar ones turn into spacers. Halfway is the Pbcn structure, or the tetragonal one where the antipolar shift vanishes.", "barrier_meV_per_formula_unit": {"r²SCAN+rVV10": 48.2, "LDA": 48.5, "HSE06": 27.5, "r²SCAN+rVV10 in VASP": 54.5}, "HSE06_along_the_band": {"about": "The r²SCAN+rVV10 top is image 9, where the start is 0. HSE06 was run on each inner image whose r²SCAN+rVV10 energy over the start is positive and exceeds 80% of HSE06's at that top, and its highest counts as its top. Its own path wasn't relaxed.", "energy_by_image_meV_per_formula_unit": {"2": 23.6, "3": 27.5, "4": 9.0, "8": 8.6, "9": 27.4, "10": 23.5}}, "polarisation_uC_per_cm2": {"r²SCAN+rVV10": 60.0, "r²SCAN": 57.7, "PBEsol": 60.0, "LDA": 62.5}, "steepest_slope_as_a_field_there_and_back_MV_per_cm": {"r²SCAN+rVV10": [12.1, 12.4], "r²SCAN": [13.3, 16.4], "PBEsol": [12.6, 15.0], "LDA": [12.9, 12.9]}, "reversed_state's_energy_meV_per_formula_unit": {"r²SCAN+rVV10": 0.0, "r²SCAN": 0.0, "PBEsol": 0.0, "LDA": 0.0}, "antipolar_shift_near_halfway_A": {"r²SCAN+rVV10": 0.0, "r²SCAN": 0.0, "PBEsol": 0.0, "LDA": 0.0}, "r²SCAN+rVV10": {"polarisation_normal_to_the_film_uC_per_cm2": 36.2, "anions'_mean_travel_against_the_cations_A": 0.61, "effective_charge_of_an_anion_over_that_travel_e": -1.96, "images": {"charge_switched_uC_per_cm2": [0.0, 10.7, 21.4, 31.6, 45.8, 55.8, 58.6, 63.8, 73.7, 88.1, 98.4, 109.1, 119.9], "energy_meV_per_formula_unit": [0.0, 16.1, 39.9, 48.5, 34.5, 14.4, 7.5, 14.1, 34.3, 48.5, 39.8, 15.8, 0.0], "largest_force_left_eV_per_A": 0.03}}, "top": {"r²SCAN+rVV10": {"a_b_c_A": [5.231, 5.006, 5.052], "angles_deg": [86.7, 86.5, 86.7], "volume_per_cation_site_A3": 32.91, "by_element": {"Hf": {"coordination": 6.2, "bond_A": 2.099, "bader_charge_e": 2.73}, "O": {"coordination": 3.2, "bond_A": 2.1, "bader_charge_e": -1.36}}, "mean_anion_shifts_from_fluorite_A": {"tetragonal_along_a": 0.327, "polar_along_c": -0.141, "antipolar_along_c": 0.136}, "mean_stress_in_the_plane_GPa": -8.8}, "gap_eV": {"r²SCAN+rVV10": 5.18, "HSE06": 6.36}}}, "across the cation planes": {"motion": "The threefold oxygens go on through a plane of cations, by the Pbcm structure. That moves charge the opposite way to the other two routes.", "barrier_meV_per_formula_unit": {"r²SCAN+rVV10": 137.5, "r²SCAN": 152.5, "PBEsol": 142.1, "LDA": 136.9, "HSE06": 164.3, "r²SCAN+rVV10 in VASP": 143.0}, "polarisation_uC_per_cm2": {"r²SCAN+rVV10": 65.4, "r²SCAN": 66.9, "PBEsol": 65.4, "LDA": 65.0}, "steepest_slope_as_a_field_there_and_back_MV_per_cm": {"r²SCAN+rVV10": [15.4, 15.4], "r²SCAN": [16.6, 16.6], "PBEsol": [16.0, 16.0], "LDA": [15.8, 15.9]}, "reversed_state's_energy_meV_per_formula_unit": {"r²SCAN+rVV10": 0.0, "r²SCAN": 0.0, "PBEsol": 0.0, "LDA": 0.0}, "r²SCAN+rVV10": {"polarisation_normal_to_the_film_uC_per_cm2": 39.5, "anions'_mean_travel_against_the_cations_A": 0.639, "effective_charge_of_an_anion_over_that_travel_e": -2.04, "images": {"charge_switched_uC_per_cm2": [0.0, 7.4, 18.0, 32.2, 48.3, 65.4, 82.5, 98.7, 112.9, 123.4, 130.7], "energy_meV_per_formula_unit": [0.0, 7.9, 35.1, 78.6, 120.4, 137.8, 120.5, 78.8, 35.3, 8.1, 0.0], "largest_force_left_eV_per_A": 0.04}}, "top": {"r²SCAN+rVV10": {"a_b_c_A": [5.18, 4.947, 4.907], "angles_deg": [88.9, 88.6, 87.9], "volume_per_cation_site_A3": 31.4, "by_element": {"Hf": {"coordination": 6.1, "bond_A": 2.096, "bader_charge_e": 2.71}, "O": {"coordination": 3.0, "bond_A": 2.084, "bader_charge_e": -1.36}}, "mean_anion_shifts_from_fluorite_A": {"tetragonal_along_a": 0.377, "polar_along_c": 0.613, "antipolar_along_c": 0.613}, "mean_stress_in_the_plane_GPa": -10.8}, "gap_eV": {"r²SCAN+rVV10": 5.04, "HSE06": 6.07}}}}, "easiest_uniform_route": {"r²SCAN+rVV10": "with the layers changing roles or by the tetragonal structure (within 2 meV)", "LDA": "with the layers changing roles or by the tetragonal structure (within 2 meV)", "HSE06": "with the layers changing roles or by the tetragonal structure (within 2 meV)", "r²SCAN+rVV10 in VASP": "with the layers changing roles or by the tetragonal structure (within 2 meV)"}, "lowest_free_path_found": {"search": "PET-MAD relaxed 14 paths, towards 3 reversed states. The one that was kept, by its r²SCAN+rVV10 top, began as the route across the cation planes, taken by single rows of oxygen. It has 6 high summits in PET-MAD, of which r²SCAN+rVV10 refined 2.", "barrier_meV_per_formula_unit": {"r²SCAN+rVV10": 20.8, "r²SCAN": 22.5, "PBEsol": 20.5, "LDA": 20.7, "HSE06": 23.1, "r²SCAN+rVV10 in VASP": 22.0}, "PET-MAD": {"deepest_well_on_the_way_under_both_polar_states_meV_per_formula_unit": 25}, "r²SCAN+rVV10": {"barrier_eV_per_cell": 0.67, "barrier_over_the_lowest_uniform_one": 0.43, "rows_of_oxygen_at_the_top": {"under a fifth of the way": 0, "on their way": 1, "over four fifths of the way": 7}}, "top": {"r²SCAN+rVV10": {"a_b_c_A": [5.152, 4.972, 5.005], "angles_deg": [87.5, 87.9, 88.0], "volume_per_cation_site_A3": 31.98, "by_element": {"Hf": {"coordination": 6.7, "bond_A": 2.108, "bader_charge_e": 2.72}, "O": {"coordination": 3.4, "bond_A": 2.105, "bader_charge_e": -1.36}}, "mean_anion_shifts_from_fluorite_A": {"tetragonal_along_a": 0.308, "polar_along_c": 0.892, "antipolar_along_c": 0.891}, "mean_stress_in_the_plane_GPa": -12.8}, "gap_eV": {"r²SCAN+rVV10": 5.01, "HSE06": 6.18}}}, "changes": {"from": "HfO2, as a (111) film at 0% biaxial strain", "the barrier to uniform reversal by the tetragonal structure, in meV per formula unit": {"r²SCAN+rVV10": -36.9, "LDA": -29.9, "HSE06": -52.4, "methods_agree_on_the_sign": "yes"}, "the barrier to uniform reversal with the layers changing roles, in meV per formula unit": "Not compared, as the two cases' bands pass by different structures halfway.", "the barrier to uniform reversal across the cation planes, in meV per formula unit": {"r²SCAN+rVV10": -33.6, "r²SCAN": -31.9, "PBEsol": -31.3, "LDA": -34.8, "HSE06": -36.0, "methods_agree_on_the_sign": "yes"}, "the barrier on the lowest free path found, in meV per formula unit": {"r²SCAN+rVV10": -41.6, "r²SCAN": -44.2, "PBEsol": -40.7, "LDA": -40.4, "methods_agree_on_the_sign": "yes"}, "the polarisation that reverses by the tetragonal structure, in μC/cm²": {"r²SCAN+rVV10": 6.1, "r²SCAN": 5.6, "PBEsol": 5.6, "LDA": 5.7, "methods_agree_on_the_sign": "yes"}, "the polarisation that reverses across the cation planes, in μC/cm²": {"r²SCAN+rVV10": -2.7, "r²SCAN": -2.4, "PBEsol": -2.3, "LDA": -2.4, "methods_agree_on_the_sign": "yes"}}, "r²SCAN+rVV10_structure_at_the_top_with_the_layers_changing_roles": {"cell_A": [[10.455, 0.267, 0.311], [0.307, 10.003, 0.311], [0.307, 0.267, 10.096]], "fractional_positions": {"Hf": "0.0088 0.9895 0.0275; 0.0088 0.9895 0.5275; 0.9856 0.2496 0.2727; 0.9856 0.2496 0.7727; 0.0088 0.4895 0.0275; 0.0088 0.4895 0.5275; 0.9856 0.7496 0.2727; 0.9856 0.7496 0.7727; 0.2444 0.0054 0.2823; 0.2444 0.0054 0.7823; 0.2616 0.2602 0.0359; 0.2616 0.2602 0.5359; 0.2444 0.5054 0.2823; 0.2444 0.5054 0.7823; 0.2616 0.7602 0.0359; 0.2616 0.7602 0.5359; 0.5088 0.9895 0.0275; 0.5088 0.9895 0.5275; 0.4856 0.2496 0.2727; 0.4856 0.2496 0.7727; 0.5088 0.4895 0.0275; 0.5088 0.4895 0.5275; 0.4856 0.7496 0.2727; 0.4856 0.7496 0.7727; 0.7444 0.0054 0.2823; 0.7444 0.0054 0.7823; 0.7616 0.2602 0.0359; 0.7616 0.2602 0.5359; 0.7444 0.5054 0.2823; 0.7444 0.5054 0.7823; 0.7616 0.7602 0.0359; 0.7616 0.7602 0.5359", "O": "0.1623 0.1079 0.1251; 0.0822 0.1094 0.3771; 0.1623 0.1079 0.6251; 0.0822 0.1094 0.8771; 0.1080 0.3636 0.1549; 0.1503 0.3689 0.4050; 0.1080 0.3636 0.6549; 0.1503 0.3689 0.9050; 0.1623 0.6079 0.1251; 0.0822 0.6094 0.3771; 0.1623 0.6079 0.6251; 0.0822 0.6094 0.8771; 0.1080 0.8636 0.1549; 0.1503 0.8689 0.4050; 0.1080 0.8636 0.6549; 0.1503 0.8689 0.9050; 0.4127 0.1391 0.1292; 0.3291 0.1459 0.3774; 0.4127 0.1391 0.6292; 0.3291 0.1459 0.8774; 0.3558 0.3852 0.1532; 0.4001 0.3850 0.4033; 0.3558 0.3852 0.6532; 0.4001 0.3850 0.9033; 0.4127 0.6391 0.1292; 0.3291 0.6459 0.3774; 0.4127 0.6391 0.6292; 0.3291 0.6459 0.8774; 0.3558 0.8852 0.1532; 0.4001 0.8850 0.4033; 0.3558 0.8852 0.6532; 0.4001 0.8850 0.9033; 0.6623 0.1079 0.1251; 0.5822 0.1094 0.3771; 0.6623 0.1079 0.6251; 0.5822 0.1094 0.8771; 0.6080 0.3636 0.1549; 0.6503 0.3689 0.4050; 0.6080 0.3636 0.6549; 0.6503 0.3689 0.9050; 0.6623 0.6079 0.1251; 0.5822 0.6094 0.3771; 0.6623 0.6079 0.6251; 0.5822 0.6094 0.8771; 0.6080 0.8636 0.1549; 0.6503 0.8689 0.4050; 0.6080 0.8636 0.6549; 0.6503 0.8689 0.9050; 0.9127 0.1391 0.1292; 0.8291 0.1459 0.3774; 0.9127 0.1391 0.6292; 0.8291 0.1459 0.8774; 0.8558 0.3852 0.1532; 0.9001 0.3850 0.4033; 0.8558 0.3852 0.6532; 0.9001 0.3850 0.9033; 0.9127 0.6391 0.1292; 0.8291 0.6459 0.3774; 0.9127 0.6391 0.6292; 0.8291 0.6459 0.8774; 0.8558 0.8852 0.1532; 0.9001 0.8850 0.4033; 0.8558 0.8852 0.6532; 0.9001 0.8850 0.9033"}}, "notes_on_the_results": {"doubts": ["In PET-MAD the free path passes through a structure 25 meV per formula unit below both polar states. The barrier that is given counts from the start, and the climb out of that structure is larger."]}, "run_times": ["tighter r²SCAN+rVV10 relaxations of the phases in our DFT code, 6 runs (96 atoms): 50 to 200 s each on 8 vCPUs (AMD EPYC, Intel Xeon).", "one route's r²SCAN+rVV10 relaxations and elastic bands in our DFT code, with starts and steps from PET-MAD, 3 runs (96 atoms): 814 to 1,062 s each on 4 vCPUs (AMD EPYC).", "one route's r²SCAN+rVV10 relaxations and elastic bands in our DFT code, with starts and steps from PET-MAD (96 atoms): 340 s on 16 vCPUs (AMD EPYC).", "a search for paths with PET-MAD, and its r²SCAN+rVV10 saddles in our DFT code (96 atoms): 1,217 s on 8 vCPUs (AMD EPYC).", "a search for paths with PET-MAD, and its r²SCAN+rVV10 saddles in our DFT code (96 atoms): 1,595 s on 16 vCPUs (AMD EPYC).", "r²SCAN+rVV10 single points in our DFT code, with a search for lower electronic states and Bader charges (96 atoms): 1,028 s on 16 vCPUs (AMD EPYC).", "the phases, bands and saddle relaxed again in r²SCAN, in our DFT code, with steps from PET-MAD (96 atoms): 939 s on 16 vCPUs (AMD EPYC).", "tighter r²SCAN relaxations of the phases in our DFT code (96 atoms): 239 s on 8 vCPUs (AMD EPYC).", "r²SCAN single points in our DFT code, with a search for lower electronic states (96 atoms): 313 s on 16 vCPUs (AMD EPYC).", "the phases, bands and saddle relaxed again in PBEsol, in our DFT code, with steps from PET-MAD (96 atoms): 693 s on 16 vCPUs (AMD EPYC).", "tighter PBEsol relaxations of the phases in our DFT code (96 atoms): 379 s on 8 vCPUs (Intel Xeon).", "PBEsol single points in our DFT code, with a search for lower electronic states (96 atoms): 86 s on 16 vCPUs (AMD EPYC).", "the phases, bands and saddle relaxed again in LDA, in our DFT code, with steps from PET-MAD (96 atoms): 836 s on 16 vCPUs (AMD EPYC).", "tighter LDA relaxations of the phases in our DFT code (96 atoms): 165 s on 8 vCPUs (AMD EPYC).", "LDA single points in our DFT code, with a search for lower electronic states (96 atoms): 65 s on 16 vCPUs (AMD EPYC).", "HSE06 single points in our DFT code, with a search for lower electronic states (96 atoms): 95 s on one H200.", "r²SCAN+rVV10 single points in our DFT code, with a search for lower electronic states and Berry phases (96 atoms): 1,858 s on 8 vCPUs (AMD EPYC).", "r²SCAN single points in our DFT code, with a search for lower electronic states and Berry phases (96 atoms): 911 s on 16 vCPUs (AMD EPYC).", "PBEsol single points in our DFT code, with a search for lower electronic states and Berry phases (96 atoms): 403 s on 16 vCPUs (AMD EPYC).", "LDA single points in our DFT code, with a search for lower electronic states and Berry phases (96 atoms): 233 s on 16 vCPUs (AMD EPYC).", "HSE06 single points in our DFT code, with a search for lower electronic states, 2 runs (96 atoms): 49 to 50 s each on one H100."]}